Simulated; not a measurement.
{"formula": "Mg2Zr3TiC2", "space_group": "P3m1", "property": "magnetic moments under pressure", "method": {"name": "r²SCAN, from cells of slightly less and more volume with the shape and atoms relaxed, at 0 K", "program": "dft", "known_error": "In our tests of r²SCAN on three strongly magnetic metals, the net moment's fall with pressure was within 12% of the measured one in two of them, but three times too small in YFe₂, and in 29 crystals whose d ln m/d ln V was 1 or more, another meta-GGA found no magnetic order in half, and typically differed by a factor of two in the rest."}, "caution": "Some of these results are doubtful; see the notes after them.", "structure": {"cell": {"a": 3.276, "c": 15.693}, "sites": [["Mg", "1a", 0, 0, 0], ["Mg", "1b", "1/3", "2/3", 0.4877], ["Zr", "1a", 0, 0, 0.313], ["Zr", "1a", 0, 0, 0.6632], ["Zr", "1b", "1/3", "2/3", 0.824], ["Ti", "1b", "1/3", "2/3", 0.1646], ["C", "1c", "2/3", "1/3", 0.2301], ["C", "1c", "2/3", "1/3", 0.7435]], "relaxed_in": "r²SCAN", "starting_structure": "a calculated one, made by putting other elements into a structure from the Materials Project or the Crystallography Open Database and relaxing it with the learned potential PET-OMat"}, "values": {"log_moment_slope_with_log_volume": -6.95, "hydrostatic_bulk_modulus_GPa": 91.3}, "ground_state": {"method": "r²SCAN", "program": "dft", "energy_above_hull_meV_per_atom": 59, "magnetic_order": "ferromagnetic", "kind_of_order_is_decided_in_this_method": false}, "notes_on_the_results": {"notes": ["With 2% less and more volume (steps of 0.02 in ln V), and the shape and atoms relaxed, in the same magnetic order, the pressure changes by +1.90 and −1.75 GPa, which is a bulk modulus of 91.3 GPa. Each 1% of volume changes a by 0.28% and c by 0.45%.", "The integral of the spin density's size, which is 0.05 μB per atom, changes by +14.15% when squeezed and by −13.65% when stretched, so d ln m/d ln V is −6.95. The net moment changes by +0.057 and −0.055 μB per formula unit.", "Its elastic constants didn't settle whether the structure is mechanically stable, and these results are for it with its symmetry kept.", "The remaining notes are on the crystal's structure and ground state.", "The magnetic order is undecided, since the lowest states are too close to rank with confidence. DFT often gives a metal weak moments that the real one lacks, so this one's may not be real."]}, "run_times": {"this_property": ["r²SCAN relaxation in a fixed cell, 5 runs (8 atoms, 900 k-points, spin-polarised): from 33 s (1 step) to 1.8 min (4 steps) on 16 vCPUs (AMD EPYC), summing to 5.6 min."]}}